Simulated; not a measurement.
{"formula": "Li3CuO3", "space_group": "P4_2/mnm", "property": "Bader charges", "method": {"name": "r²SCAN, with Bader's analysis of the density", "program": "our DFT code", "known_error": "In our tests on over 100 crystals, our DFT code's and VASP's mean charges of an element differed by 0.01 e in the median, and by about 0.3 e at most, in perchlorates, where our DFT code's match a calculation with all the electrons."}, "notes": ["Sites are numbered by element in the order of the structure's list, and are given only where an element's atoms differ by 0.05 e or more.", "A Bader charge is not an oxidation state: in a salt it's usually smaller, and in an alloy it also counts how the atoms share the space.", "Our own script averages the atoms' charges, and gives any maximum of the density on a bond between two like atoms of a non-metal or metalloid to those atoms.", "The remaining notes are on the crystal's structure and ground state.", "In our tests on oxides and fluorides of Cu or Ag that is beyond divalent, the gap in r²SCAN was typically 45 to 65% narrower than HSE06's, which may itself be too wide."], "structure": {"cell": {"a": 8.658, "c": 3.563}, "sites": [["Li", "4f", 0.167, 0.167, 0], ["Li", "8i", 0.1404, 0.603, 0], ["Cu", "4f", 0.3867, 0.3867, 0], ["O", "4g", 0.3985, 0.6015, 0], ["O", "8i", 0.1776, 0.3877, 0]], "relaxed_in": "r²SCAN", "starting_structure": "a calculated one from the Materials Project"}, "values": {"mean_charges_e": {"Li": 0.89, "Cu": 1.19, "O": -1.28}, "charges_of_unlike_sites_e": {"O1": -1.21, "O2": -1.32}, "mean_basin_volumes_Å3": {"Li": 3.0, "Cu": 11.6, "O": 15.4}}, "ground_state": {"method": "r²SCAN", "program": "our DFT code", "energy_above_hull_meV_per_atom": 0, "magnetic_order": "none"}, "run_times": {"this_property": ["Our DFT code, r²SCAN single point with Bader charges (28 atoms, 126 k-points): 23 s on 4 vCPUs (AMD EPYC)."]}}